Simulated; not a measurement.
{"formula": "Bi3(TeO6)(BO3)", "space_group": "P6_3", "property": "relaxed structure and ground state", "method": {"name": "SCAN", "program": "VASP 6.6.1", "in_general": "The crystal is relaxed with density functional theory in VASP, a plane-wave PAW code, using SCAN, a meta-GGA functional, with spin. DFT starts from a learned potential's guess (PET-MAD or PET-OMat) where that lies near the starting structure, and from the starting structure too where the guess goes far. A few collinear magnetic orders are tried wherever a moment survives, and the relaxation keeps the starting symmetry unless such an order lowers it. All this is at 0 K, for perfectly ordered crystals, without zero-point energy, spin–orbit coupling, a Hubbard U or long-range dispersion forces. VASP gives the energies, forces and stresses, and our own optimiser moves the atoms and the cell, with the stress corrected for the finite cutoff.", "caveats": ["Spin–orbit coupling, which is left out, may narrow this gap. In our tests on 266 insulators with bismuth, pooled over methods from PBE and r²SCAN to hybrids and G₀W₀, it took 0.45 eV off the gap in the median, and up to 1.7."]}, "values": {"volume_Å3_per_atom": 13.94, "density_g_per_cm3": 7.74, "formation_energy_eV_per_atom": -1.481, "band_gap_eV": 3.15, "least_direct_gap_eV": 3.24, "magnetic_order": "none"}, "structure": {"cell": {"a": 8.781, "c": 5.843}, "sites": [["Bi", "6c", 0.0514, 0.3477, 0], ["B", "2a", 0, 0, 0.184], ["Te", "2b", "1/3", "2/3", 0.5299], ["O", "6c", 0.0776, 0.1799, 0.6779], ["O", "6c", 0.1251, 0.5853, 0.7205], ["O", "6c", 0.2126, 0.7519, 0.3405]], "relaxed_in": "SCAN", "starting_structure": "a measured one from the Crystallography Open Database", "before_relaxation": {"space_group": "P6_3", "cell": {"a": 8.751, "c": 5.898}, "sites": [["Bi", "6c", 0.0479, 0.3462, 0], ["B", "2a", 0, 0, 0.1819], ["Te", "2b", "1/3", "2/3", 0.5256], ["O", "6c", 0.0804, 0.1813, 0.6736], ["O", "6c", 0.126, 0.5853, 0.7111], ["O", "6c", 0.2135, 0.7536, 0.339]]}}, "measured": ["Measured at an unlisted temperature: a = 8.751 Å and c = 5.898 Å (Xia et al., Journal of the American Chemical Society, 2016; COD 4125285). The relaxed volume is 0.2% smaller. In the measured cell, the relaxed fractional coordinates put every atom within 0.04 Å of its measured place."], "notes_on_the_results": {"notes": ["Relaxed Bi₃(TeO₆)(BO₃): space group P6_3, 28 atoms in the primitive cell, 13.94 Å³ per atom, 7.74 g/cm³", "Neighbours: Bi has 6 O at 2.23 to 2.49 Å. B has 3 O at 1.37 Å. Te has 6 O (3 at 1.92 and 3 at 1.95 Å) [TeO₆ octahedron, angles 83 to 98°]. O1 has 1 B at 1.37 Å and 2 Bi at 2.31 and 2.47 Å. O2 has 1 Te at 1.95 Å and 2 Bi at 2.31 and 2.47 Å. O3 has 1 Te at 1.92 Å and 2 Bi at 2.23 and 2.49 Å.", "Formation energy: −1.481 eV per atom, from rhombohedral Bi (space group R-3m), α-rhombohedral B (space group R-3m), trigonal Te (space group P3_121) and O₂ molecules.", "Magnetism: no moments survive from a start with parallel spins.", "Band gap (SCAN): 3.15 eV, indirect, from a point near k = (0, 0, 0.16) to Γ. At their nearest, the two edges' k-points lie 0.17 Å⁻¹ apart. The least direct gap is 3.24 eV, at a point near k = (0, 0, 0.09). Spin–orbit coupling, which is left out, may narrow this gap. In our tests on 266 insulators with bismuth, pooled over methods from PBE and r²SCAN to hybrids and G₀W₀, it took 0.45 eV off the gap in the median, and up to 1.7. Here k is in the reciprocal axes of the conventional cell."]}, "run_times": {"this_calculation": ["VASP, SCAN single point (28 atoms, 3×3×3 k-mesh, spin-polarised, light settings): 12 min on 4 vCPUs (AMD EPYC).", "VASP, SCAN single point (28 atoms, 80 k-points): 3.7 min on 16 vCPUs (AMD EPYC).", "The learned potential PET-OMat, finite-difference Hessian to precondition DFT's relaxation (28 atoms): 17 s on 4 vCPUs (AMD EPYC).", "VASP, SCAN relaxation (28 atoms, 3×3×3 k-mesh, 7 steps): 15 min on 16 vCPUs (AMD EPYC).", "VASP, SCAN single point with band energies (28 atoms, 36 k-points, bands at 63 k-points): 10 min on 16 vCPUs (Intel Xeon).", "Together these used 8.5 vCPU-hours."]}}